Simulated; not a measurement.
{"formula": "PbPa2Se6", "space_group": "P-31m", "property": "band gap", "method": {"name": "HSE06, without phonons or spin–orbit coupling, but for the values that name the coupling", "program": "dft", "known_error": "In our three tests on gaps that end in an empty f level, HSE06 without spin–orbit coupling lay 0 to 1.1 eV above the measured optical gap."}, "notes": ["HSE06's band edges were sought on its k-mesh, at points where the ground state's bands lie at or near their edges, and where its own levels pointed to a narrower gap. So a place that symmetry doesn't fix is usually taken from those bands, and is only rough.", "The change that spin–orbit coupling makes to the gap is from HSE06 made self-consistent with it.", "Coordinates of k are in the reciprocal axes of the conventional cell.", "The remaining notes are on the crystal's structure and ground state.", "Few compounds of Pa have been made, so a missing competing phase is likelier than usual."], "values": {"band_gap_eV": 1.41, "gap_type": "indirect", "valence_top_at": "A", "conduction_bottom_at": "near k = (0.25, 0.25, 0.2)", "least_direct_gap_eV": 1.46, "least_direct_gap_at": "A", "band_gap_with_spin_orbit_eV": 1.04, "least_direct_gap_with_spin_orbit_eV": 1.25}, "structure": {"cell": {"a": 7.194, "c": 6.253}, "sites": [["Pb", "1a", 0, 0, 0], ["Pa", "2d", "1/3", "2/3", 0.5], ["Se", "6k", 0.3622, 0, 0.2548]], "relaxed_in": "r²SCAN+rVV10", "starting_structure": "a calculated one from the Alexandria database"}, "ground_state": {"method": "r²SCAN+rVV10", "program": "dft", "energy_above_hull_meV_per_atom": 43, "band_gap_eV": 0.91, "band_gap_with_spin_orbit_eV": 0.66, "magnetic_order": "none"}, "notes_on_the_results": {"notes": ["The coupling changes the ground state's gap by at most a third, and on average narrows its direct gaps by under a third of the least one, so the bands are taken not to be inverted by it."]}, "run_times": {"this_property": ["HSE06 single point with band energies, 3 runs (9 atoms): from 86 s (36 k-points, bands at 6 k-points) to 2.7 min (80 k-points, bands at 6 k-points) on 16 vCPUs (AMD EPYC), summing to 5.7 min.", "HSE06+SOC single point with band energies (9 atoms, 36 k-points, bands at 2 k-points): 4.8 min on 32 vCPUs (AMD EPYC).", "Together these used 4.1 vCPU-hours."]}}